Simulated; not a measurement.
{"formula": "AgPdS4", "space_group": "C2/m", "property": "relaxed structure and formation energy", "method": {"name": "r²SCAN+rVV10", "program": "dft", "known_error": "On layered crystals in our tests, it missed measured formation enthalpies by 0.08 eV per atom and volumes by 1.9% on average. Its competing phases and elements may have used any of our builds. Put on one zero, their energies agreed within 0.13 meV per atom in nine of ten, but about one magnetic run in fifty ended in another state."}, "notes": ["A learned potential took the relaxation's first steps, and DFT finished it. No distortion of lower symmetry was looked for, except any that an order of spins or orbitals brings, so the crystal may be unstable against one.", "The hull is built from a list of measured and predicted phases of these elements, in the same method. Most of those were relaxed by a learned potential and then loosely by DFT, which in a few left the potential's cell as it was.", "In our tests the cohesive energies of 22 transition metals missed by 0.4 eV per atom on average, and a compound carries its elements' errors in proportion.", "The states at the Fermi level are averaged over about 0.1 eV.", "Through its 4 S, Ag shares edges with 2 Pd. Through its 4 S, Pd shares edges with 2 Ag.", "Our list of phases has no other structure of this formula, so none was compared."], "values": {"formation_energy_eV_per_atom": -0.085, "energy_above_hull_meV_per_atom": 133, "cohesive_energy_eV_per_atom": 3.4, "band_gap_eV": 0.0, "states_at_fermi_level_per_eV_per_atom": 0.4, "unenhanced_sommerfeld_coefficient_mJ_per_K2_per_mol_of_atoms": 0.94, "density_g_per_cm3": 4.23, "volume_Å3_per_atom": 22.42, "magnetic_order": "none", "dimensions_of_bonding": 2, "is_polar": false, "nearest_neighbours_Å": {"S–S": 2.04, "Pd–S": 2.36, "Ag–S": 2.57}, "neighbours": {"Ag": "4 S at 2.57 Å and 2 Pd at 2.84 Å", "Pd": "4 S at 2.36 Å and 2 Ag at 2.84 Å [PdS₄ square, angles 86 to 94°]", "S": "1 S at 2.04 Å, 1 Pd at 2.36 Å and 1 Ag at 2.57 Å"}, "lowest_mixture_of_other_formulas": [{"formula": "AgS2", "space_group": "Pa-3", "share_of_atoms": 0.5, "formation_energy_eV_per_atom": -0.093, "structure_is_by_analogy": true}, {"formula": "PdS2", "space_group": "Pbca", "share_of_atoms": 0.5, "formation_energy_eV_per_atom": -0.343, "structure_is_from": "the Materials Project"}], "energy_above_that_mixture_meV_per_atom": 133}, "structure": {"cell": {"a": 5.672, "b": 13.033, "c": 4.476, "beta": 125.59}, "sites": [["Ag", "2a", 0, 0, 0], ["Pd", "2b", 0, 0.5, 0], ["S", "8j", 0.1635, 0.3763, 0.4678]], "relaxed_in": "r²SCAN+rVV10", "before_relaxation": {"source": "a calculated one from the Alexandria database", "space_group": "C2/m", "cell": {"a": 6.063, "b": 13.403, "c": 4.601, "beta": 127.29}, "sites": [["Ag", "2a", 0, 0, 0], ["Pd", "2b", 0, 0.5, 0], ["S", "8j", 0.1537, 0.381, 0.471]]}}, "notes_on_the_results": {"notes": ["The strongest bonds, judged by their lengths, form layers, and the shortest contact between those is S–S at 3.40 Å.", "The formation energy is relative to fcc Ag, fcc Pd (ferromagnetic in r²SCAN+rVV10, unlike the real metal; the moments lower that metal by about 10 meV per Pd atom) and orthorhombic S₈.", "No lower state came from starting with parallel spins."]}, "run_times": {"relaxation_and_ground_state": ["The learned potential PET-MAD, first guess at the structure, which DFT may not use (6 atoms): 10 s on 4 vCPUs (AMD EPYC).", "r²SCAN+rVV10 single point, 4 runs (6 atoms): from 9 s (240 k-points, light settings) to 13 s (240 k-points, spin-polarised, light settings) on 4 vCPUs (AMD EPYC), summing to 45 s.", "r²SCAN+rVV10 relaxation, 3 runs (6 atoms): from 12 s (288 k-points, 6 steps) to 23 s (660 k-points, 7 steps) on 16 vCPUs (AMD EPYC), summing to 50 s.", "r²SCAN+rVV10 single point with band energies (6 atoms, 320 k-points, bands at 446 k-points): 9 s on 16 vCPUs (AMD EPYC).", "Together these used 19 vCPU-minutes."]}}